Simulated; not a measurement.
{"formula": "NaHg2O2I", "space_group": "P6_222", "property": "band gap's change with temperature", "method": {"name": "the non-adiabatic theory of Allen, Heine and Cardona, with r²SCAN's electrons and harmonic phonons from displaced atoms in a supercell, and a learned potential's thermal expansion", "program": "VASP 6.6.1, with our DFT code for the Born charges, the electronic permittivity and the expansion's effect on the gap; UPET 0.3.1 for the learned potentials; phonopy 4.13.0 to test the phonons; and our own scripts for the force constants, the longest polar waves, Fröhlich's estimate and the expansion", "known_error": "In our tests on tetrahedral group IV, III–V and II–VI semiconductors, 12 slopes near 300 K were typically 12% off measurement, mostly too gentle, and 15 zero-point shifts 40% off (most against the values in Miglio et al., arXiv:2011.12765), mostly too large in size, but other crystals may err far more: in LiH the method missed nearly all of the gap's measured fall from 0 to 300 K."}, "notes": ["Each shift, and each change of the cell, is from the static crystal, whose atoms are at rest. A band edge's shift is positive upward in energy. The edges' wave vectors are the ground state's, and a real or warm crystal may order its valleys otherwise. Excitons, spin–orbit coupling and the phonons' anharmonicity are left out.", "The thermal expansion is by the quasi-harmonic approximation to first order, in the learned potential PET-OMAD, on a structure that the potential relaxed and DFT didn't. Its strains are put on the cell that is given, and DFT gives their effect on the gap.", "Such potentials' expansions are typically 10 to 20% off measurement, and sometimes far more, and they often err on which axis expands more.", "The phonons were calculated in one supercell, of 54 atoms and with one wave vector for its electrons, and interpolated to a mesh of 12×12×8, with a correction for longer polar waves.", "A broadening of the levels by 20 meV leaves the polar phonons' part of the slope unsure by about 20%, and usually too steep.", "The interpolation has the atoms' dipoles but not their quadrupoles, which overstates the piezoelectric coupling to sound, and can steepen the gap's fall by a few hundredths of a meV/K.", "With I and Hg, spin–orbit coupling can change an edge and its shift.", "The real gap of some compounds of Hg widens with warming. If this is such a crystal, even the slope's sign may be wrong. After our tests, and with our DFT code, this method gave PbTe +0.03 meV/K in all and −0.08 at a fixed lattice, against a measured +0.3 to +0.5 (quoted in arXiv:1809.02643).", "Fröhlich's binding, αħω, is what the field of the polar phonons alone would give a carrier at its band edge, and is only for comparison. Its mass is the square of the mean of √m over directions and over the edge's bands, a polar phonon's energy from the edge.", "The gap at 300 K is the ground state's gap without spin–orbit coupling plus the shift, so it has that gap's error.", "The remaining notes are on the crystal's structure and ground state.", "The gap in r²SCAN is typically 20 to 30% too narrow, by our tests.", "With spin–orbit coupling a gap in r²SCAN is usually too narrow, so it needn't be nearer the real one than the gap without."], "caution": "Some of these results are doubtful; see the notes after them.", "structure": {"cell": {"a": 6.692, "c": 10.117}, "sites": [["Na", "3a", 0, 0, 0], ["Hg", "6f", 0.5, 0, 0.167], ["O", "6j", 0.1497, 0.2994, 0.5], ["I", "3d", 0.5, 0, 0.5]], "relaxed_in": "r²SCAN", "starting_structure": "a measured one from the Crystallography Open Database"}, "values": {"slope_at_300_K_meV_per_K": -0.71, "zero_point_shift_meV": -166, "shift_at_300_K_meV": -326, "change_from_0_to_300_K_meV": -160, "band_gap_at_300_K_in_r²SCAN_eV": 1.53, "by_vibrations_at_a_fixed_lattice": {"slope_at_300_K_meV_per_K": -0.66, "zero_point_shift_meV": -161, "shift_at_300_K_meV": -309}, "by_thermal_expansion": {"slope_at_300_K_meV_per_K": -0.05, "zero_point_shift_meV": -6, "shift_at_300_K_meV": -17}, "valence_edge_at_a_fixed_lattice": {"at": "M", "slope_at_300_K_meV_per_K": 0.27, "zero_point_shift_meV": 78, "shift_at_300_K_meV": 141}, "conduction_edge_at_a_fixed_lattice": {"at": "Γ", "slope_at_300_K_meV_per_K": -0.39, "zero_point_shift_meV": -82, "shift_at_300_K_meV": -168}, "frohlich_coupling": {"hole": 4.0, "electron": 1.9}, "frohlich_binding_meV": {"hole": 82, "electron": 40}, "frohlich_mass_m_e": {"hole": 1.9, "electron": 0.44}, "mean_electronic_permittivity": 4.9, "mean_static_permittivity": 9.5, "mean_polar_phonon_meV": 21, "mean_phonon_meV": 25, "rms_displacement_along_one_axis_pm": {"O": {"0 K": 6.3, "300 K": 13.7}, "Na": {"0 K": 7.3, "300 K": 15.8}, "I": {"0 K": 4.8, "300 K": 14.7}, "Hg": {"0 K": 3.9, "300 K": 13.2}}, "volume_change_in_a_learned_potential_percent": {"0 K": 0.85, "300 K": 2.65}, "axes_change_at_300_K_in_a_learned_potential_percent": {"a": 0.49, "c": 1.64}}, "ground_state": {"method": "r²SCAN", "program": "our DFT code", "energy_above_hull_meV_per_atom": 0, "band_gap_eV": 1.86, "band_gap_with_spin_orbit_eV": 1.66, "magnetic_order": "none"}, "notes_on_the_results": {"notes": ["Relaxed again for the vibrations, in the same cell, the atoms move by up to 0.03 Å.", "A second learned potential, PET-MAD, gives its own expansion, likewise of a structure that it relaxed, which moves the gap by −5 meV at 0 K and −17 meV at 300 K, with a slope of −0.052 meV/K.", "Halving that mesh moves the shifts at 0 and 300 K by 31 and 0 meV, and the slope by 0.13 meV/K, so they are rough.", "Another valley lies close to the valence edge, and may shift differently.", "In VASP's runs for the vibrations, the gap between the wave vectors of the ground state's edges is 1.79 eV before any shift."]}, "run_times": {"this_property": ["Our DFT code, r²SCAN single point, 8 runs (18 atoms): from 15 s to 57 s (both of those: 144 k-points) on 4 vCPUs, summing to 5.4 min.", "Our DFT code, r²SCAN DFPT permittivity and Born charges with their ground state (18 atoms, 48 k-points, further k-points of its own for the field's response): 29 s on 16 vCPUs (AMD EPYC).", "The learned potential PET-OMAD, relaxation, and quasi-harmonic phonons in supercells (18-atom unit cell): 3.1 min on 4 vCPUs (AMD EPYC).", "Our DFT code, r²SCAN single point with band energies, 7 runs (18 atoms, 48 k-points, bands at 34 k-points): 8 to 12 s each on 16 vCPUs, summing to 66 s.", "Our DFT code, r²SCAN single point with band energies, 3 runs (18 atoms, 48 k-points, bands at 3 k-points): 15 to 16 s each on 4 vCPUs (AMD EPYC), summing to 46 s.", "The learned potential PET-MAD, relaxation, and quasi-harmonic phonons in supercells (18-atom unit cell): 4.5 min on 4 vCPUs (AMD EPYC)."]}}